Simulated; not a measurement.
{"formula": "Pd3Cu5", "space_group": "Cmmm", "property": "orbital make-up of the electronic states", "method": {"name": "r²SCAN, with Löwdin's projections of the states", "program": "our DFT code", "known_error": "In our tests on 61 crystals, our DFT code and VASP agreed within 0.05 eV on a centre and 1 point on a share nine times in ten, but another choice of orbitals often changes a share by 10 to 60% of itself, and typically moves a centre by 0.1 eV, or by 0.3 for an early metal's d and 0.7 for a metal's p."}, "notes": ["Our DFT code projects the states on free atoms' orbitals, made orthogonal by Löwdin's method, and our own script averages over energy, so counts and shares are approximate.", "A shell's centre is the mean energy of the middle 80% of its filled states, over all its element's atoms, and its marks are the means around their 10% and 90% points. Its count includes its share of the bonds, so a formally empty shell has one too.", "Energies are from the Fermi level, and states are counted down to −12 eV. A shell may have gaps between its marks, so its centre is a mean and needn't be a level. Weight in a distant band can pull a mark far out, and the centre too.", "Densities of states are of both spins, and are converged to about 5%, except beside narrow peaks and in dips. Those at the Fermi level are averaged over about 0.1 eV, so beside a steep edge they take in its tail."], "caution": "Some of these results are doubtful; see the notes after them.", "values": {"filled_shells": {"Pd 4d": {"electrons_per_atom": 9.5, "centre_eV": -2.73, "lower_mark_eV": -4.8, "upper_mark_eV": -0.7}, "Cu 3d": {"electrons_per_atom": 9.8, "centre_eV": -2.33, "lower_mark_eV": -4.0, "upper_mark_eV": -1.0}}, "states_at_the_fermi_level_per_eV_per_atom": 0.35, "mean_states_per_eV_per_atom_in_ranges_from_the_fermi_level": {"−1.5 to 0 eV": 1.74, "−0.3 to 0 eV": 0.44, "0 to 0.3 eV": 0.29, "0 to 1.5 eV": 0.24}, "shares_at_the_fermi_level_percent": {"Pd 4d": 29, "Cu 3d": 28, "the rest": 43}, "states_at_the_fermi_level_per_eV_per_atom_of_its_element": {"Pd 4d": 0.27, "Cu 3d": 0.15}}, "structure": {"cell": {"a": 7.022, "b": 7.67, "c": 3.82}, "sites": [["Pd", "2a", 0, 0, 0], ["Pd", "4j", 0, 0.2601, 0.5], ["Cu", "2b", 0.5, 0, 0], ["Cu", "4e", 0.25, 0.25, 0], ["Cu", "4h", 0.2484, 0, 0.5]], "relaxed_in": "r²SCAN", "starting_structure": "a calculated one, made by putting other elements into a structure from the Materials Project or the Crystallography Open Database and relaxing it with the learned potential PET-OMat"}, "ground_state": {"method": "r²SCAN", "program": "our DFT code", "energy_above_hull_meV_per_atom": 11, "magnetic_order": "none"}, "notes_on_the_results": {"notes": ["Within 1.5 eV of the Fermi level the density of states, per eV and atom and averaged over about 0.1 eV, is highest (2.99) at −1.30 eV. Within 1.5 eV of the Fermi level it is lowest (0.17) at +1.30 eV.", "The rest of the states lies in shells that aren't named, such as most elements' outer s, or in no orbital, as between the atoms. At the Fermi level it is so large that the named shells are a poor description. Most metals' empty p shells aren't projected on, so their neighbours' counts and shares take in part of that weight."]}, "run_times": {"this_property": ["Our DFT code, r²SCAN single point with density of states (8 atoms, 441 k-points, 2,873-point k-mesh for the density of states): 39 s on 16 vCPUs (AMD EPYC)."]}}